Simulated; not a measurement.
{"formula": "V2O3", "space_group": "R-3c", "property": "surface energy and work function", "of": {"face": "(1 0 -1 1)", "termination": "O, with V at 0.41 Å, O at 0.78 Å and V at 1.18 Å beneath it as cut"}, "method": {"name": "r²SCAN on a slab", "program": "dft", "known_error": "In our r²SCAN tests on four faces of Fe and Ni, work functions were 0.25 to 1.0 eV too low, and Fe's mean surface energy matched measurement; other magnets' are untested."}, "notes": ["The slab was started in the crystal's magnetic order, and no other was tried at the face.", "The surface stress is rough: in our test on one face of a metal, it went from 0.8 to 1.9 N/m with the mesh and the thickness.", "The moments are sizes, for each element's outermost atoms, however deep those lie. Each is within a sphere whose radius is about 0.4 of its atom's shortest bond, so a change in that bond at the face changes the value by that alone.", "The cut breaks 24.9 V–O (2.01 to 2.05 Å) bonds per nm², for the two new faces together.", "The slab's atoms weren't shaken in DFT, so any distortion that orders the orbitals at the face may have been missed. In our tests with a U on six faces whose ions have a choice of orbitals, shaking lowered two surface energies, by 12 and 23%.", "The slab is bare and stoichiometric. A learned potential (PET-OMat) chose its cut and starting positions, from which r²SCAN relaxed it. A reconstruction may have been missed, and no other thickness was tried.", "The remaining notes are on the crystal's structure and ground state.", "Without a U, r²SCAN can turn an insulating oxide or halide with moments into a metal.", "r²SCAN can give a metal moments that are too large, or that the real one lacks, and can choose the wrong order."], "caution": "Some of these results are doubtful; see the notes after them.", "structure": {"cell": {"a": 4.958, "c": 13.96}, "sites": [["V", "12c", 0, 0, 0.1539], ["O", "18e", 0.3124, 0, 0.25]], "relaxed_in": "r²SCAN", "starting_structure": "a measured one from the Crystallography Open Database", "slab": {"atoms": 60, "thickness_A": 12.3, "surface_cell": {"a": 5.51, "b": 8.81, "gamma": 83.9}}}, "values": {"surface_energy_J_per_m2": 1.73, "work_function_eV": null, "tensile_surface_stress_averaged_over_directions_N_per_m": -0.9, "outer_atoms_move_out_from_slab_middle_A": {"O": 0.02}, "moment_within_spheres_of_topmost_atoms_μB": {"V": 0.48}, "their_moment_within_spheres_in_the_crystal_μB": {"V": 1.37}}, "ground_state": {"method": "r²SCAN", "program": "dft", "energy_above_hull_meV_per_atom": 0, "magnetic_order": "antiferromagnetic", "kind_of_order_is_decided_in_this_method": false}, "notes_on_the_results": {"notes": ["The crystal has next to no gap, but the slab has one of 0.26 eV, and its Fermi level is taken at the middle of that. So its levels are unreliable, and aren't given as values.", "In r²SCAN+U (U = 1 eV on V) the crystal has a gap of 0.77 eV. Here it's relaxed and cut without the U, since our slabs can't be started from the orbitals that it fills with one. The slab's d or f electrons may still have settled in other orbitals than the crystal's, which isn't checked directly.", "The remaining notes are on the crystal's structure and ground state.", "The magnetic order is undecided, since the states that were compared may fill their orbitals differently.", "In its magnetic order, a distortion strains the crystal by up to 1.6% and shifts atoms by up to 0.04 Å, which is averaged out in the structure that is given."]}, "run_times": {"this_property": ["The learned potential PET-OMat, first guess at the structure, which DFT may not use (20 atoms): 11 s on 4 vCPUs (AMD EPYC).", "The learned potential PET-OMat, screening and relaxations of candidate slabs, 4 runs: from 44 s (at most 96 atoms, 1 face) to 5.5 min (at most 159 atoms, 5 faces) on 16 vCPUs (AMD EPYC), summing to 11 min.", "r²SCAN relaxation in a fixed cell, 3 runs (spin-polarised, cell with vacuum): from 7.7 min (40 atoms, 56 k-points, 5 steps) to 45 min (60 atoms, 35 k-points, 20 steps) on 16 vCPUs (AMD EPYC), summing to 67 min.", "r²SCAN single point, 6 runs (spin-polarised): from 75 s (20 atoms, 1,078 k-points) to 16 min (60 atoms, 70 k-points, cell with vacuum) on 16 vCPUs, summing to 32 min.", "r²SCAN single point with band energies (60 atoms, 70 k-points, bands at 29 k-points, spin-polarised, cell with vacuum): 20 min on 16 vCPUs (Intel Xeon).", "Together these used 35 vCPU-hours.", "These runs were for 3 cuts of its faces together."]}}